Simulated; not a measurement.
{"formula": "YZnGe2", "space_group": "I4/mmm", "property": "plasma frequency and Fermi velocity", "method": {"name": "r²SCAN", "program": "The DFT code and BoltzTraP2 26.3.1", "known_error": "In our tests on 28 metals, its plasma frequencies missed the measured ones by 13% in the median and were mostly too high, most of all in the magnets Fe and FeSn, at 1.7 and 2.6 times the measured."}, "notes": ["BoltzTraP2 interpolated the bands from 918 irreducible k-points. The sums over the Fermi surface are at 300 K, without spin–orbit coupling. The plasma frequency is Drude's, unscreened. All electrons are taken to have one mean free path λ, which isn't calculated. Correlations that make electrons heavier are left out."], "structure": {"cell": {"a": 4.001, "c": 19.434}, "sites": [["Y", "4e", 0, 0, 0.1162], ["Zn", "4d", 0, 0.5, 0.25], ["Ge", "4c", 0, 0.5, 0], ["Ge", "4e", 0, 0, 0.335]], "relaxed_in": "r²SCAN", "starting_structure": "a calculated one from the Alexandria database"}, "values": {"plasma_frequency_eV": 4.51, "rms_fermi_velocity_1e5_m_per_s": 7.21, "resistivity_times_mean_free_path_1e-16_ohm_m2": 19.1, "lowest_plasma_frequency_eV": 3.59, "highest_plasma_frequency_eV": 4.91, "resistivity_times_mean_free_path_along_best_axis_1e-16_ohm_m2": 17.2, "resistivity_times_mean_free_path_along_worst_axis_1e-16_ohm_m2": 24.5}, "ground_state": {"method": "r²SCAN", "program": "dft", "energy_above_hull_meV_per_atom": 74, "magnetic_order": "none"}, "notes_on_the_results": {"notes": ["The plasma frequency is 4.91 eV in the ab plane and 3.59 along c, with a root mean square of 4.51. On their own k-mesh, these sums have 0.29 states per eV and atom at the Fermi level.", "The resistivity times λ is 17.2 × 10⁻¹⁶ Ω m² in the ab plane and 24.5 along c, with a harmonic mean of 19.1.", "The remaining notes are on the crystal's structure and ground state.", "Another structure of this formula, one built by analogy in space group P4/nmm, lies 6 meV per atom below the crystal."]}, "run_times": {"this_property": ["r²SCAN single point with band energies, 2 runs (8 atoms, 288 k-points): 12 s (bands at 60 k-points) and 20 s (bands at 157 k-points) on 4 vCPUs (AMD EPYC).", "r²SCAN single point with band energies, 5 runs (8 atoms, 288 k-points): from 13 s (bands at 320 k-points) to 21 s (bands at 918 k-points) on 16 vCPUs (AMD EPYC), summing to 76 s.", "BoltzTraP2, band interpolation and Boltzmann transport, 4 runs (8 atoms, 4 bands): from 7 s (60 irreducible k-points) to 11 s (918 irreducible k-points) on 4 vCPUs (AMD EPYC), summing to 32 s.", "Together these used 25 vCPU-minutes."]}}